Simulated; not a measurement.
{"formula": "C13H23N3O3", "space_group": "P1", "property": "spin–orbit splittings at the band edges", "method": {"name": "r²SCAN with spin–orbit coupling", "program": "dft", "known_error": "In our tests on 11 semiconductors with no atom heavier than tellurium, r²SCAN's split-off energies were typically 5% under the measured ones (in Carrier and Wei, arXiv:cond-mat/0403409), while its gaps are usually too narrow, and its spin splittings have had only one test against measurement (Sakano et al., arXiv:1205.3005)."}, "notes": ["The bands, and so the gap, were made self-consistent with spin–orbit coupling, with no atom moved.", "Coordinates of k are in the reciprocal axes of the conventional cell.", "The remaining notes are on the crystal's structure and ground state.", "In a crystal of molecules, the gap in r²SCAN+rVV10 was typically 35 to 45% narrower than by G₀W₀ in our tests."], "values": {"r²SCAN_gap_without_the_coupling_eV": 4.99, "r²SCAN_gap_with_the_coupling_eV": 4.99, "valence_top_at": "near k = (0.04, −0.38, 0.58)", "conduction_bottom_at": "near k = (0.42, −0.04, 0.04)", "valence_spin_splitting_meV": 2, "conduction_spin_splitting_meV": 0, "conduction_spin_splitting_coefficient_α_eV_Å": "under 0.05"}, "structure": {"cell": {"a": 5.677, "b": 7.832, "c": 9.093, "alpha": 115.34, "beta": 98.61, "gamma": 101.73}, "sites": [["C", "1a", 0, 0, 0], ["C", "1a", -0.0052, 0.877, 0.8143], ["C", "1a", 0.0041, 0.5841, 0.5739], ["C", "1a", 0.0489, 0.5724, 0.8385], ["C", "1a", 0.0238, 0.381, 0.5478], ["C", "1a", 0.1586, 0.4216, 0.7233], ["C", "1a", 0.2683, 0.0694, 0.1102], ["C", "1a", 0.417, 0.7599, 0.3295], ["C", "1a", 0.457, 0.0722, 0.5704], ["C", "1a", 0.5303, 0.5959, 0.2416], ["C", "1a", 0.7536, 0.5659, 0.4714], ["C", "1a", 0.8179, 0.8841, 0.0576], ["C", "1a", 0.9204, 0.1815, 0.0166], ["H", "1a", 0.0427, 0.2708, 0.9775], ["H", "1a", 0.1588, 0.6603, 0.5442], ["H", "1a", 0.1645, 0.6602, 0.968], ["H", "1a", 0.1276, 0.2887, 0.7386], ["H", "1a", 0.1247, 0.3228, 0.4541], ["H", "1a", 0.2819, 0.1756, 0.2398], ["H", "1a", 0.3279, 0.9479, 0.1148], ["H", "1a", 0.2822, 0.0125, 0.5921], ["H", "1a", 0.3989, 0.1427, 0.0631], ["H", "1a", 0.359, 0.4869, 0.7474], ["H", "1a", 0.4239, 0.1576, 0.5051], ["H", "1a", 0.3867, 0.4581, 0.2033], ["H", "1a", 0.5943, 0.1704, 0.6914], ["H", "1a", 0.5615, 0.5994, 0.1271], ["H", "1a", 0.6326, 0.8171, -0.032], ["H", "1a", 0.7208, 0.9107, 0.5332], ["H", "1a", 0.7305, 0.137, 0.9387], ["H", "1a", 0.8002, 0.9861, 0.1802], ["H", "1a", 0.8827, 0.7702, 0.0735], ["H", "1a", 0.9253, 0.2732, 0.1481], ["H", "1a", 0.8647, 0.4982, 0.8411], ["H", "1a", 0.8366, 0.278, 0.5064], ["H", "1a", 0.9252, 0.6594, 0.3228], ["O", "1a", 0.201, 0.7439, 0.2621], ["O", "1a", 0.5584, 0.5147, 0.5054], ["O", "1a", 0.9703, 0.9482, 0.7163], ["N", "1a", 0.0222, 0.6944, 0.7552], ["N", "1a", 0.5568, 0.9152, 0.4744], ["N", "1a", 0.759, 0.6042, 0.3407]], "relaxed_in": "r²SCAN+rVV10", "starting_structure": "a measured one from the Crystallography Open Database"}, "ground_state": {"method": "r²SCAN+rVV10", "program": "dft", "energy_above_hull_meV_per_atom": 111, "magnetic_order": "none"}, "notes_on_the_results": {"notes": ["Without the coupling, neither edge is a threefold level that lies clear of the other bands, so no split-off energy is given.", "Spins at the valence edge: the band's two branches lie 1.7 meV apart. The edge lies 0.181 Å⁻¹ from the zone-boundary point k = (0, 0.5, −0.5), where time reversal makes them meet, and 6.4 meV higher than the band there. That is more than the splitting, so the edge has been moved by something else, and no linear coefficient describes it.", "Spins at the conduction edge: the band's two branches lie within 1 meV of each other. Near the zone-boundary point k = (0.5, 0, 0) they have no splitting that is linear in k, or one with a coefficient under 0.05 eV Å.", "The remaining notes are on the crystal's structure and ground state.", "Its volume ends 8% smaller than in the measured structure from which it began. The calculation leaves out thermal and zero-point expansion."]}, "run_times": {"this_property": ["r²SCAN single point, 2 runs (42 atoms): 8 s (36 k-points) and 21 s (120 k-points) on 16 vCPUs (AMD EPYC).", "r²SCAN single point with band energies, 3 runs (42 atoms, 36 k-points): from 11 s (bands at 15 k-points) to 21 s (bands at 150 k-points) on 16 vCPUs (AMD EPYC), summing to 49 s.", "r²SCAN+SOC single point with band energies (42 atoms, 36 k-points, with a search for the band edges over many further k-points): 83 s on 16 vCPUs (AMD EPYC).", "Together these used 43 vCPU-minutes."]}}